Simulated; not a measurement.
{"formula": "PdRhTeO6", "space_group": "P-31c", "property": "altermagnetism and spin splitting", "method": {"name": "r²SCAN", "program": "dft", "known_error": "Its classing of a given order agreed with a second analysis for all 137 antiferromagnets in our tests, so it is as sure as the calculated order and structure."}, "notes": ["These values belong to the calculated collinear order, which may well not be the real one, and another order would have others.", "The values leave out spin–orbit coupling.", "The remaining notes are on the crystal's structure and ground state.", "Without a U, r²SCAN can turn an insulating oxide or halide with moments into a metal.", "r²SCAN can give a metal moments that are too large, or that the real one lacks, and can choose the wrong order."], "caution": "The crystal's structure or ground state is in some doubt; see the notes after the results.", "values": {"is_altermagnet": false, "largest_spin_moment_within_a_sphere_μB": 0.7, "best_other_order_less_best_altermagnet_meV_per_magnetic_atom": -58}, "structure": {"cell": {"a": 5.134, "c": 8.926}, "sites": [["Pd", "2b", 0, 0, 0], ["Rh", "2c", "1/3", "2/3", 0.25], ["Te", "2d", "2/3", "1/3", 0.25], ["O", "12i", 0.0071, 0.3586, 0.6299]], "relaxed_in": "r²SCAN", "starting_structure": "a calculated one from the Alexandria database"}, "ground_state": {"method": "r²SCAN", "program": "dft", "energy_above_hull_meV_per_atom": 53, "magnetic_order": "antiferromagnetic"}, "notes_on_the_results": {"notes": ["In the calculated order, spins are opposed in all of the Pd–Pd pairs at 4.46 Å and in 2/3 at 5.13 Å. The real crystal's pattern can be another.", "It isn't an altermagnet, since a translation takes one spin's atoms to the other's, which makes the two spins' bands the same at every k-point. Of the orders that were searched, the best altermagnet lies 58 meV per Pd higher. That compares the best order of each sort on the structure and k-points of the search's rougher runs, and so leaves out what each gains by relaxing.", "The remaining notes are on the crystal's structure and ground state.", "In its magnetic order, a distortion strains the crystal by up to 2.8% and shifts atoms by up to 0.05 Å, which is averaged out in the structure that is given."]}}